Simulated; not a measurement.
{"formula": "NaClO3", "space_group": "P2_13", "property": "Raman spectrum", "method": {"name": "harmonic modes at Γ, from force constants, Born charges and Raman tensors by perturbation theory in r²SCAN, with Placzek's formula for a powder's areas at 532 nm and 300 K, off resonance", "program": "The DFT code, with our own scripts for the modes, their symmetries and their areas", "known_error": "In our tests on 40 insulators, half of 110 measured Raman lines were met within 1.4%, and nine in ten within 7%; the line of largest area was the one that is measured strongest in 8 of 10 crystals (whose spectra we took from memory), and no efficiency was set against a measured one."}, "notes": ["Strongest means of largest area. Widths aren't calculated, and a narrow line may stand taller.", "Only a few kinds of bond are examined in naming a mode's motion, so it may also stretch others.", "Stability away from Γ wasn't calculated.", "The remaining notes are on the crystal's structure and ground state.", "The gap in r²SCAN is typically 20 to 30% too narrow, by our tests."], "structure": {"cell": {"a": 6.538}, "sites": [["Na", "4a", 0.0693, 0.0693, 0.0693], ["Cl", "4a", 0.4152, 0.4152, 0.4152], ["O", "12b", 0.0008, 0.1994, 0.4064]], "relaxed_in": "r²SCAN", "starting_structure": "a measured one from the Crystallography Open Database"}, "values": {"lines_allowed_by_symmetry": 24, "strongest_line_cm-1": 943, "strongest_line_percent_of_area": 39, "strongest_line_efficiency_1e-9_per_cm_per_sr": 120, "total_efficiency_1e-9_per_cm_per_sr": 320, "lines": [{"frequency_cm-1": 70, "symmetry": "E", "area_percent_of_strongest": 3, "kinetic_energy_and_motion": "O 50%, Cl 28%, Na 22%; shifts ClO₃ groups"}, {"frequency_cm-1": 80, "symmetry": "T", "area_percent_of_strongest": 7, "kinetic_energy_and_motion": "O 52%, Na 28%, Cl 20%"}, {"frequency_cm-1": 88, "symmetry": "A", "area_percent_of_strongest": "<1", "kinetic_energy_and_motion": "O 48%, Cl 31%, Na 22%; shifts ClO₃ groups"}, {"frequency_cm-1": 98, "symmetry": "T", "area_percent_of_strongest": 1, "kinetic_energy_and_motion": "O 79%"}, {"frequency_cm-1": 126, "symmetry": "T", "area_percent_of_strongest": 15, "kinetic_energy_and_motion": "O 53%, Cl 32%, Na 15%; shifts ClO₃ groups"}, {"frequency_cm-1": 137, "symmetry": "T", "area_percent_of_strongest": 25, "kinetic_energy_and_motion": "O 68%, Na 27%; turns ClO₃ groups"}, {"frequency_cm-1": 142, "symmetry": "A", "area_percent_of_strongest": 11, "kinetic_energy_and_motion": "O 80%, Na 20%; turns ClO₃ groups"}, {"frequency_cm-1": 143, "symmetry": "E", "area_percent_of_strongest": 8, "kinetic_energy_and_motion": "O 51%, Na 34%"}, {"frequency_cm-1": 152, "symmetry": "T", "area_percent_of_strongest": "<1", "kinetic_energy_and_motion": "Na 46%, O 45%"}, {"frequency_cm-1": 193, "symmetry": "T", "area_percent_of_strongest": "<1", "kinetic_energy_and_motion": "Na 57%, O 32%"}, {"frequency_cm-1": 196, "symmetry": "E", "area_percent_of_strongest": 8, "kinetic_energy_and_motion": "O 51%, Na 44%"}, {"frequency_cm-1": 206, "symmetry": "T", "area_percent_of_strongest": 1, "kinetic_energy_and_motion": "Na 55%, O 38%"}, {"frequency_cm-1": 209, "symmetry": "A", "area_percent_of_strongest": 2, "kinetic_energy_and_motion": "Na 59%, O 27%"}, {"frequency_cm-1": 217, "symmetry": "T", "area_percent_of_strongest": "<1", "kinetic_energy_and_motion": "O 45%, Na 45%"}, {"frequency_cm-1": 474, "symmetry": "E", "area_percent_of_strongest": 17, "kinetic_energy_and_motion": "O 87%; bends ClO₃ groups"}, {"frequency_cm-1": 476, "symmetry": "T", "area_percent_of_strongest": 3, "kinetic_energy_and_motion": "O 88%; bends ClO₃ groups"}, {"frequency_cm-1": 480, "symmetry": "T", "area_percent_of_strongest": 13, "kinetic_energy_and_motion": "O 88%; bends ClO₃ groups"}, {"frequency_cm-1": 615, "symmetry": "A", "area_percent_of_strongest": 2, "kinetic_energy_and_motion": "O 71%, Cl 29%; bends ClO₃ groups"}, {"frequency_cm-1": 619, "symmetry": "T", "area_percent_of_strongest": 7, "kinetic_energy_and_motion": "O 71%, Cl 29%; bends ClO₃ groups"}, {"frequency_cm-1": 943, "symmetry": "T", "area_percent_of_strongest": 19, "kinetic_energy_and_motion": "O 73%, Cl 27%; stretches Cl–O"}, {"frequency_cm-1": 943, "symmetry": "A", "area_percent_of_strongest": 100, "kinetic_energy_and_motion": "O 74%, Cl 26%; stretches Cl–O symmetrically"}, {"frequency_cm-1": 958, "symmetry": "E", "area_percent_of_strongest": 2, "kinetic_energy_and_motion": "O 61%, Cl 39%; stretches Cl–O antisymmetrically"}, {"frequency_cm-1": 970, "symmetry": "T", "area_percent_of_strongest": 7, "kinetic_energy_and_motion": "O 61%, Cl 39%; stretches Cl–O antisymmetrically"}, {"frequency_cm-1": 992, "symmetry": "T", "area_percent_of_strongest": 9, "kinetic_energy_and_motion": "O 62%, Cl 37%; stretches Cl–O antisymmetrically"}], "optical_modes_by_where_symmetry_allows_them": {"Raman": "5A + 5E", "Raman and infrared": "14T"}, "mean_electronic_permittivity": 2.32}, "measured": ["Measured: electronic permittivity 2.26 (square of refractive index, labelled sodium D line)."], "ground_state": {"method": "r²SCAN", "program": "dft", "energy_above_hull_meV_per_atom": 121, "magnetic_order": "none"}, "notes_on_the_results": {"notes": ["This crystal's measured lines, matched by symmetry and order, are as quoted by Yedukondalu and Vaitheeswaran (arXiv:1609.00473).", "In the vibration at 943 cm⁻¹, with the largest move of an atom taken as 0.1 Å, the first-order changes of length include +0.12 Å for Cl–O (1.50 Å long) and −0.07 to −0.02 Å for Na–O (2.40 to 2.47 Å long, and changing most at 2.40).", "Polar modes are given at their transverse frequencies, with only the Raman area that is scattered within about 15 cm⁻¹ of those. Their longitudinal and oblique waves scatter at other frequencies, up to 1036 cm⁻¹, and are left out of the lines, the total and the shares."]}, "run_times": {"this_property": ["r²SCAN DFPT Γ-point phonons, permittivity and Born charges with their ground state (20 atoms, 32 k-points): 1.8 min on 16 vCPUs (AMD EPYC).", "r²SCAN DFPT Raman tensors and χ⁽²⁾ with their ground state (20 atoms, 3×3×3 k-mesh, further k-points of its own for the field's response): 19 s on 16 vCPUs (AMD EPYC).", "Together these used 33 vCPU-minutes."]}}